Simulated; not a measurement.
{"formula": "Ba3SrNb2O9", "space_group": "P-3m1", "property": "large polarons", "method": {"name": "r²SCAN, by Fröhlich's model and Feynman's solution of it, from the band masses, the Born charges and the vibrations at Γ", "program": "dft", "known_error": "In our tests on six simple semiconductors and halides, the electrons' coupling lay within 20% of the value that follows from measurements in five (listed by Devreese, arXiv:cond-mat/0004497) and was half of it in CuCl (whose measured phonon we took from memory), and holes, edges of d or f bands and compounds of Pb, Bi or Po weren't tested."}, "notes": ["The remaining notes are on the crystal's structure and ground state.", "A real form can lie above another if it is made at high pressure or temperature. DFT can also misrank two forms, as r²SCAN puts rutile above anatase, and hcp Co above bcc.", "In a wide-gap oxide of Ti, V, Nb, Ta, Mo or W, the gap in r²SCAN is typically 0 to 15% below the measured edge of absorption, by our tests."], "structure": {"cell": {"a": 5.958, "c": 7.643}, "sites": [["Ba", "1a", 0, 0, 0], ["Ba", "2d", "1/3", "2/3", 0.2972], ["Sr", "1b", 0, 0, 0.5], ["Nb", "2d", "1/3", "2/3", 0.8322], ["O", "3e", 0.5, 0, 0], ["O", "6i", 0.1771, 0.8229, 0.7023]], "relaxed_in": "r²SCAN", "starting_structure": "a calculated one from the Materials Project"}, "values": {"electron_frohlich_coupling": null, "electron_polaron_binding_meV": null, "electron_polaron_mass_m_e": null, "hole_frohlich_coupling": null, "hole_polaron_binding_meV": null, "hole_polaron_mass_m_e": null, "mean_longitudinal_polar_phonon_meV": null}, "ground_state": {"method": "r²SCAN", "program": "dft", "energy_above_hull_meV_per_atom": 8, "magnetic_order": "none"}, "notes_on_the_results": {"notes": ["A vibration at Γ is imaginary, at 88i cm⁻¹, so the crystal would distort. That vibration's kinetic energy is 100% O. The model can't be solved with that vibration. ε∞, which doesn't depend on the vibrations, is 4.23.", "The remaining notes are on the crystal's structure and ground state.", "The crystal lies 8 meV per atom above another structure of this formula, a measured one (COD 2020161) in space group P6_3/m."]}, "run_times": {"this_property": ["r²SCAN DFPT Γ-point phonons, permittivity and Born charges with their ground state (15 atoms, 36 k-points, 36-point k-mesh for the density and further k-points of its own for the field's response): 26 s on 16 vCPUs (AMD EPYC).", "r²SCAN single point with band energies, 2 runs (15 atoms, 36 k-points, bands at 56 k-points): 16 to 17 s each on 4 vCPUs (AMD EPYC).", "Together these used 9.1 vCPU-minutes."]}}